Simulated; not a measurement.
{"material": "YB₁₂ on CdZnTe₂(001)", "family": "metallic compounds on III–V and II–VI semiconductors", "design": {"semiconductor": "CdZnTe2", "face": "(001)", "contact": "YB12"}, "name": "YB₁₂ on CdZnTe₂(001)", "semiconductor": "CdZnTe2", "semiconductor_face": "(001)", "contact": "YB12", "contact_structure": "relaxed from COD 2310102", "contact_space_group": "Fm-3m", "spin": "none, so any magnetic order is left out", "terminating_element": null, "segregated_element": null, "method": "Periodic cells of alternating semiconductor and contact, each with two interfaces and its own orientation of the contact, which takes the strain. The learned potential PET-MAD chose each cell's endings and arrangement. Our DFT code then relaxed all but the semiconductor's middle in r²SCAN (PAW, 480 eV). A barrier joins r²SCAN's Fermi level to the bulk's HSE06 band edges through the electrostatic potential in that middle, with spin–orbit coupling in the valence edge. It and the interface energy are means of the cell's two interfaces. The interface energy is against the bulk semiconductor and the strained contact, whose strain energy is the learned potential's, at the chemical potentials given, which are in the middle of any range that is left free, and against the pure element for any added atoms. That with no reservoir has each cell at the potentials that favour it least, of those that the two crystals allow with the difference between the two mixed elements held as given. A relaxation has settled once its forces are under 0.12 eV/Å and the next step promises under 0.03 eV, or once they are under 0.35 eV/Å and two steps have gained under 0.03 eV.", "check_against_measurements": {"summary": "This method failed its comparison with measurements on such contacts. Against 47 published barriers of cleanly laid contacts on III–V crystals, nearly all pure metals and two on an antimony-covered face, it was 0.30 eV off (root mean square), and 0.19 eV too low on average. The difference between two contacts on one crystal was 0.22 eV off, which is worse than the 0.17 eV of predicting none, though the difference between two semiconductors under one metal did beat that. These compounds, the ordered alloys and interface energies are unchecked. So these values are this method's, and aren't known to be a real contact's.", "properties": {}}, "notes": ["with one cell, the barrier is that of the arrangement found, and another search could give a different one", "every interface is clean and at 0 K; the search lets the outer 3 to 4 Å of each crystal mix, which for a reactive metal can take up most or all of the contact, as that may be only 11 Å thick", "the search is short and can miss the lowest arrangement, and the barriers have no image lowering or band bending", "the k-mesh is shifted to leave out the zone's centre, so states at a band's very edge aren't sampled; a negative barrier means that the Fermi level lies in the band, and its size is rough", "VASP supplied the band edges' small steps from the k-mesh to the true extrema, and the spin–orbit shift", "the two mixed elements' chemical potentials differ as the energies of formation of CdTe and ZnTe do, or as nearly as the contact allows", "CdZnTe₂ is an ordered crystal, which stands for the alloy with equal parts", "a parent compound's calculated gap is 0.2 to 0.4 eV too narrow, so this crystal's is probably narrower than the real alloy's", "the comparison with measurements above has no II–VI crystal; in a separate one, electron barriers on ZnS, ZnTe and CdTe were nearly 0.4 eV too low"], "caution": "Some of these results are doubtful; see the notes after them.", "electron_barrier_eV": 0.69, "hole_barrier_eV": 0.79, "hse06_band_gap_eV": 1.48, "interface_energy_J_per_m2": 1.59, "interface_energy_with_no_reservoir_J_per_m2": 2.25, "values_are": "means over the cells", "cells_without_a_result": 0, "barrier_standard_error_eV": 0.25, "barrier_standard_error_is": "from the difference between a cell's two interfaces", "chemical_potentials_against_the_elements_eV": {"Cd": -0.56, "Zn": -0.56, "Te": -0.56, "Y": -1.74, "B": -0.14}, "cells": [{"contact_face": "(111)", "contact_strains_percent": [1.2, -2.6], "area_angstrom2": 119.8, "formula": "B195Cd23Te48Y21Zn22", "electron_barrier_eV": 0.69, "hole_barrier_eV": 0.79, "interface_energy_J_per_m2": 1.59, "rough_electron_barriers_at_the_semiconductors_upper_and_lower_faces_from_the_field_in_its_middle_eV": [0.44, 0.94], "depth_of_the_deepest_atom_whose_bonding_differs_from_the_bulks_angstrom": 4.8, "k_mesh": [4, 2, 1], "largest_force_eV_per_angstrom": 0.064, "relaxation_settled": true, "thickest_mixed_layer_angstrom": 1.4, "contact_atoms": 216, "contact_atoms_over_3.6_angstrom_from_the_semiconductors": 141, "structure_from_the_learned_potential": {"lattice_angstrom": [[-8.936, 0.0, 0.0], [-4.468, -13.403, 0.0], [-1.607, -3.428, 40.754]], "species": ["B", "B", "B", "B", "B", "B", "B", "B", "B", "B", "B", "B", "B", "B", "B", "B", "B", "B", "B", "B", "B", "B", "B", "B", "B", "B", "B", "B", "B", "B", "B", "B", "B", "B", "B", "B", "B", "B", "B", "B", "B", "B", "B", "B", "B", "Y", "Y", "Y", "Y", "Y", "B", "B", "B", "B", "B", "B", "B", "B", "B", "B", "B", "B", "B", "B", "B", "Te", "Te", "Te", "Te", "Te", "Te", "Cd", "Cd", "Cd", "Cd", "Cd", "Te", "Te", "Te", "Te", "Te", "Te", "Zn", "Zn", "Zn", "Zn", "Zn", "Zn", "Te", "Te", "Te", "Te", "Te", "Te", "Cd", "Cd", "Cd", "Cd", "Cd", "Cd", "Te", "Te", "Te", "Te", "Te", "Te", "Zn", "Zn", "Zn", "Zn", "Zn", "Zn", "Te", "Te", "Te", "Te", "Te", "Te", "Cd", "Cd", "Cd", "Cd", "Cd", "Cd", "Te", "Te", "Te", "Te", "Te", "Te", "Zn", "Zn", "Zn", "Zn", "Zn", "Zn", "Te", "Te", "Te", "Te", "Te", "Te", "Cd", "Cd", "Cd", "Cd", "Cd", "Cd", "Te", "Te", "Te", "Te", "Te", "Y", "Te", "Zn", "Zn", "Zn", "Zn", "Y", "Y", "Y", "Y", "Y", "B", "B", "B", "B", "B", "B", "B", "B", "B", "B", "B", "B", "B", "B", "B", "B", "B", "B", "B", "B", "B", "B", "B", "B", "B", "B", "B", "B", "B", "B", "B", "B", "B", "B", "B", "B", "B", "B", "B", "B", "B", "B", "B", "B", "B", "B", "B", "B", "B", "B", "B", "B", "B", "B", "B", "B", "B", "B", "B", "B", "Y", "Y", "Y", "Y", "Y", "B", "B", "B", "B", "B", "B", "B", "B", "B", "B", "B", "B", "B", "B", "B", "B", "B", "B", "B", "B", "B", "B", "B", "B", "B", "B", "B", "B", "B", "B", "B", "B", "B", "B", "B", "B", "B", "B", "B", "B", "B", "B", "B", "B", "B", "B", "B", "B", "B", "B", "B", "B", "B", "B", "B", "B", "B", "B", "B", "B", "Y", "Y", "Y", "Y", "Y", "B", "B", "B", "B", "B", "B", "B", "B", "B", "B", "B", "B", "B", "B", "B"], "cartesian_positions_angstrom": [[-5.088, -10.324, -17.546], [-9.58, -2.285, -17.515], [-8.106, -3.163, -17.543], [-6.519, -7.57, -17.515], [-6.556, -12.93, -17.481], [-8.097, -10.257, -17.544], [-5.031, -4.878, -17.392], [-6.518, -5.832, -17.523], [-6.561, -0.488, -17.474], [-5.093, -3.087, -17.532], [-12.58, -11.224, -17.499], [-9.571, -11.13, -17.514], [-6.615, -2.21, -17.408], [-9.529, -12.927, -17.39], [-9.51, -7.611, -17.361], [-3.606, -5.807, -17.357], [-3.646, -2.194, -17.489], [-6.606, -11.207, -17.414], [-8.035, -8.461, -17.391], [-5.03, -8.53, -17.414], [-11.101, -10.252, -17.355], [-8.04, -4.959, -17.373], [-3.604, -7.603, -17.382], [-3.6, -0.405, -17.35], [-2.103, -4.9, -17.352], [-2.165, -3.17, -17.352], [-0.59, -0.489, -17.382], [-9.51, -5.815, -17.363], [-11.042, -8.521, -17.341], [-12.535, -13.009, -17.349], [-6.173, -4.925, -16.033], [-6.157, -8.493, -16.039], [-7.594, -3.911, -16.022], [-5.99, -10.275, -16.024], [-7.585, -9.498, -16.03], [-5.996, -3.142, -16.016], [-10.631, -13.023, -15.99], [-1.696, -0.391, -15.989], [-1.589, -2.153, -15.978], [-10.518, -11.265, -15.979], [-3.044, -6.721, -15.896], [-12.1, -12.008, -15.945], [-3.168, -1.402, -15.94], [-10.48, -7.629, -15.854], [-10.49, -5.795, -15.858], [-8.063, -12.079, -15.312], [-8.07, -1.329, -15.304], [-8.048, -6.712, -15.268], [-3.604, -4.048, -15.234], [-3.598, -9.371, -15.237], [-9.858, -3.185, -14.878], [-9.854, -10.231, -14.879], [-4.253, -6.716, -14.784], [-5.646, -5.897, -14.75], [-5.646, -7.531, -14.746], [-5.697, -0.525, -14.594], [-5.697, -12.891, -14.594], [-5.585, -11.105, -14.549], [-8.424, -9.462, -14.542], [-5.588, -2.313, -14.543], [-8.432, -3.959, -14.536], [-9.919, -8.586, -14.509], [-9.929, -4.832, -14.513], [-4.152, -1.314, -14.519], [-4.148, -12.102, -14.521], [-6.707, -9.751, -13.031], [-6.711, -3.674, -13.024], [-11.466, -12.975, -12.895], [-2.532, -0.436, -12.892], [-11.173, -8.596, -12.595], [-2.244, -4.819, -12.595], [-2.119, -2.542, -10.972], [-11.058, -10.869, -10.967], [-6.821, -11.579, -10.886], [-6.824, -1.836, -10.889], [-11.109, -6.704, -10.346], [-4.47, -11.153, -9.354], [-4.471, -2.248, -9.357], [-4.732, -6.701, -9.428], [-8.572, -6.702, -9.41], [-8.965, -2.228, -9.175], [-8.962, -11.173, -9.176], [-8.916, -8.77, -7.822], [-8.917, -4.634, -7.823], [-4.486, -8.814, -7.871], [-4.486, -4.588, -7.871], [-4.468, -0.07, -7.816], [-0.0, 0.07, -7.814], [-11.169, -8.936, -6.376], [-2.234, -4.468, -6.376], [-6.702, -8.936, -6.376], [-6.702, -4.468, -6.376], [-6.702, 0.0, -6.376], [-2.234, 0.0, -6.376], [-11.169, -11.169, -4.653], [-2.234, -6.702, -4.653], [-6.702, -11.169, -4.653], [-6.702, -6.702, -4.653], [-6.702, -2.234, -4.653], [-2.234, -2.234, -4.653], [-8.936, -11.169, -2.929], [-8.936, -6.702, -2.929], [-4.468, -11.169, -2.929], [-4.468, -6.702, -2.929], [-4.468, -2.234, -2.929], [-8.936, -2.234, -2.929], [-8.936, -8.936, -1.464], [-8.936, -4.468, -1.464], [-4.468, -8.936, -1.464], [-4.468, -4.468, -1.464], [-4.468, 0.0, -1.464], [0.0, 0.0, -1.464], [-11.169, -8.936, 0.0], [-2.234, -4.468, 0.0], [-6.702, -8.936, 0.0], [-6.702, -4.468, 0.0], [-6.702, 0.0, 0.0], [-2.234, 0.0, 0.0], [-11.169, -11.169, 1.724], [-2.234, -6.702, 1.724], [-6.702, -11.169, 1.724], [-6.702, -6.702, 1.724], [-6.702, -2.234, 1.724], [-2.234, -2.234, 1.724], [-8.936, -11.169, 3.447], [-8.936, -6.702, 3.447], [-4.468, -11.169, 3.447], [-4.468, -6.702, 3.447], [-4.468, -2.234, 3.447], [-8.936, -2.234, 3.447], [-8.936, -8.936, 4.912], [-8.936, -4.468, 4.912], [-4.468, -8.936, 4.912], [-4.468, -4.468, 4.912], [-4.468, 0.0, 4.912], [0.0, 0.0, 4.912], [-11.169, -8.936, 6.376], [-2.234, -4.468, 6.376], [-6.702, -8.936, 6.376], [-6.702, -4.468, 6.376], [-6.702, 0.0, 6.376], [-2.234, 0.0, 6.376], [-11.052, -11.198, 8.162], [-2.281, -6.694, 8.059], [-6.58, -11.129, 8.158], [-6.758, -6.749, 8.017], [-6.508, -2.186, 7.937], [-2.03, -2.23, 8.283], [-4.55, -6.774, 9.739], [-4.524, -2.524, 9.757], [-8.807, -11.298, 9.807], [-8.96, -6.416, 9.762], [-4.344, -11.335, 9.83], [-6.597, -4.669, 10.849], [-9.05, -2.231, 10.881], [-8.036, -12.775, 12.145], [-3.646, -10.029, 12.188], [-8.186, -7.515, 12.173], [-3.62, -4.853, 12.251], [-5.078, -12.816, 12.462], [-9.592, -10.081, 12.551], [-9.67, -4.857, 12.576], [-5.089, -7.481, 12.651], [-5.192, -1.984, 12.628], [-1.211, -2.173, 13.051], [-9.99, -12.76, 13.07], [-2.592, -1.145, 13.207], [-10.062, -7.516, 13.256], [-5.593, -9.948, 13.205], [-5.583, -4.995, 13.235], [-7.191, -9.268, 13.212], [-7.234, -5.593, 13.213], [-2.706, -3.033, 13.181], [-2.594, -6.576, 13.295], [-11.367, -11.733, 13.276], [-11.583, -8.357, 13.265], [-6.892, -11.078, 13.255], [-6.826, -3.846, 13.29], [-6.933, -0.104, 13.46], [-5.207, -11.064, 14.507], [-12.61, -11.948, 14.531], [-0.734, -1.206, 14.505], [-9.613, -3.034, 14.53], [-5.203, -0.272, 14.61], [-3.735, -1.205, 14.616], [-8.145, -3.927, 14.56], [-5.086, -5.709, 14.738], [-9.638, -11.813, 14.559], [-3.645, -6.582, 14.762], [-9.62, -6.558, 14.694], [-8.144, -10.95, 14.58], [-9.58, -8.339, 14.77], [-8.112, -9.193, 14.746], [-8.214, -0.318, 14.575], [-5.222, -3.876, 14.595], [-8.152, -5.693, 14.716], [-2.225, -3.9, 14.708], [-6.604, -6.576, 14.627], [-3.752, -2.984, 14.596], [-6.589, -8.325, 14.622], [-6.694, -2.927, 14.73], [-2.178, -5.628, 14.75], [-11.096, -9.236, 14.769], [-3.66, -8.359, 14.753], [-5.096, -9.258, 14.768], [-6.702, -1.202, 14.805], [-6.699, -11.949, 14.776], [-2.243, -0.286, 14.751], [-11.139, -10.942, 14.812], [-1.646, -2.993, 16.11], [-6.095, -0.283, 16.192], [-6.059, -10.986, 16.135], [-10.593, -8.36, 16.222], [-6.156, -5.669, 16.145], [-3.194, -2.119, 16.082], [-12.11, -12.804, 16.08], [-7.644, -10.197, 16.137], [-3.164, -7.479, 16.213], [-7.666, -4.722, 16.132], [-1.642, -1.22, 16.126], [-10.552, -11.924, 16.152], [-6.198, -9.194, 16.146], [-10.584, -6.566, 16.2], [-6.143, -3.86, 16.162], [-8.132, -7.45, 16.859], [-3.675, -4.773, 16.841], [-8.143, -2.091, 16.814], [-8.138, -12.822, 16.833], [-3.659, -10.126, 16.867], [-10.166, -3.871, 17.534], [-5.583, -1.17, 17.577], [-5.593, -11.876, 17.541], [-10.12, -9.252, 17.605], [-5.642, -6.541, 17.551], [-8.61, -4.684, 17.54], [-4.124, -2.148, 17.514], [-13.055, -12.809, 17.48], [-8.597, -10.15, 17.532], [-4.159, -7.507, 17.567], [-10.07, -5.677, 17.582], [-5.677, -2.99, 17.562], [-1.155, -0.312, 17.522], [-10.075, -11.077, 17.58], [-5.72, -8.336, 17.565], [-8.165, -5.702, 18.922], [-3.656, -2.956, 19.053], [-8.142, -0.324, 18.927], [-8.169, -11.07, 18.972], [-3.657, -8.33, 19.064], [-2.186, -3.834, 19.05], [-6.712, -1.243, 18.949], [-6.698, -11.922, 18.946], [-11.143, -9.224, 19.077], [-6.704, -6.593, 18.973], [-9.682, -6.576, 19.068], [-5.146, -3.933, 18.982], [-0.717, -1.225, 19.005], [-9.699, -11.969, 19.081], [-5.17, -9.266, 19.01], [-9.599, -2.946, 18.95], [-5.232, -0.297, 19.1], [-5.198, -10.993, 19.045], [-9.652, -8.295, 19.032], [-5.199, -5.649, 19.029], [-8.11, -3.918, 19.079], [-3.694, -1.163, 18.916], [-12.62, -11.913, 18.955], [-8.155, -9.256, 19.017], [-3.682, -6.532, 18.959], [-2.242, -5.633, 18.975], [-6.651, -3.03, 19.067], [-2.223, -0.301, 18.956], [-11.178, -11.009, 18.98], [-6.697, -8.384, 19.039], [-9.076, -5.607, 20.446], [-4.759, -3.051, 20.457], [-0.17, -0.293, 20.441], [-9.133, -11.031, 20.472], [-4.692, -8.389, 20.498], [-1.734, -4.808, 20.463], [-6.192, -2.032, 20.456], [-6.174, -12.785, 20.416], [-10.68, -10.188, 20.492], [-6.194, -7.458, 20.458], [-9.227, -3.811, 20.455], [-4.59, -1.263, 20.452], [-4.641, -11.902, 20.474], [-9.208, -9.221, 20.471], [-4.637, -6.591, 20.465], [-6.658, -10.142, 21.169], [-11.155, -7.463, 21.179], [-6.674, -4.775, 21.164], [-2.2, -2.091, 21.149], [-11.154, -12.813, 21.176], [-8.589, -6.505, 21.846], [-4.277, -3.921, 21.878], [-8.61, -1.15, 21.868], [-8.692, -11.948, 21.848], [-4.2, -9.247, 21.922], [-7.15, -7.52, 21.846], [-2.696, -4.719, 21.85], [-7.16, -2.132, 21.844], [-7.125, -12.756, 21.819], [-11.606, -10.15, 21.916], [-8.732, -8.308, 21.852], [-4.136, -5.722, 21.883], [-8.736, -2.948, 21.878], [-4.104, -0.355, 21.844], [-4.178, -11.058, 21.914]]}, "structure_relaxed_in_r2scan": {"lattice_angstrom": [[-8.936, 0.0, 0.0], [-4.468, -13.403, 0.0], [-1.633, -3.424, 40.86]], "species": ["B", "B", "B", "B", "B", "B", "B", "B", "B", "B", "B", "B", "B", "B", "B", "B", "B", "B", "B", "B", "B", "B", "B", "B", "B", "B", "B", "B", "B", "B", "B", "B", "B", "B", "B", "B", "B", "B", "B", "B", "B", "B", "B", "B", "B", "Y", "Y", "Y", "Y", "Y", "B", "B", "B", "B", "B", "B", "B", "B", "B", "B", "B", "B", "B", "B", "B", "Te", "Te", "Te", "Te", "Te", "Te", "Cd", "Cd", "Cd", "Cd", "Cd", "Te", "Te", "Te", "Te", "Te", "Te", "Zn", "Zn", "Zn", "Zn", "Zn", "Zn", "Te", "Te", "Te", "Te", "Te", "Te", "Cd", "Cd", "Cd", "Cd", "Cd", "Cd", "Te", "Te", "Te", "Te", "Te", "Te", "Zn", "Zn", "Zn", "Zn", "Zn", "Zn", "Te", "Te", "Te", "Te", "Te", "Te", "Cd", "Cd", "Cd", "Cd", "Cd", "Cd", "Te", "Te", "Te", "Te", "Te", "Te", "Zn", "Zn", "Zn", "Zn", "Zn", "Zn", "Te", "Te", "Te", "Te", "Te", "Te", "Cd", "Cd", "Cd", "Cd", "Cd", "Cd", "Te", "Te", "Te", "Te", "Te", "Y", "Te", "Zn", "Zn", "Zn", "Zn", "Y", "Y", "Y", "Y", "Y", "B", "B", "B", "B", "B", "B", "B", "B", "B", "B", "B", "B", "B", "B", "B", "B", "B", "B", "B", "B", "B", "B", "B", "B", "B", "B", "B", "B", "B", "B", "B", "B", "B", "B", "B", "B", "B", "B", "B", "B", "B", "B", "B", "B", "B", "B", "B", "B", "B", "B", "B", "B", "B", "B", "B", "B", "B", "B", "B", "B", "Y", "Y", "Y", "Y", "Y", "B", "B", "B", "B", "B", "B", "B", "B", "B", "B", "B", "B", "B", "B", "B", "B", "B", "B", "B", "B", "B", "B", "B", "B", "B", "B", "B", "B", "B", "B", "B", "B", "B", "B", "B", "B", "B", "B", "B", "B", "B", "B", "B", "B", "B", "B", "B", "B", "B", "B", "B", "B", "B", "B", "B", "B", "B", "B", "B", "B", "Y", "Y", "Y", "Y", "Y", "B", "B", "B", "B", "B", "B", "B", "B", "B", "B", "B", "B", "B", "B", "B"], "cartesian_positions_angstrom": [[-5.021, -10.291, -17.506], [-9.514, -2.24, -17.499], [-8.063, -3.118, -17.513], [-6.516, -7.567, -17.513], [-6.534, -12.925, -17.506], [-8.057, -10.279, -17.531], [-5.014, -4.901, -17.468], [-6.519, -5.834, -17.519], [-6.531, -0.485, -17.514], [-5.026, -3.118, -17.497], [-12.516, -11.174, -17.467], [-9.511, -11.158, -17.511], [-6.549, -2.207, -17.494], [-9.494, -12.936, -17.44], [-9.463, -7.597, -17.404], [-3.565, -5.801, -17.436], [-3.584, -2.232, -17.454], [-6.55, -11.201, -17.479], [-8.01, -8.471, -17.426], [-5.012, -8.506, -17.489], [-11.023, -10.238, -17.466], [-8.019, -4.933, -17.434], [-3.569, -7.604, -17.457], [-3.577, -0.421, -17.43], [-2.066, -4.898, -17.424], [-2.091, -3.163, -17.462], [-0.556, -0.464, -17.43], [-9.471, -5.803, -17.427], [-10.999, -8.504, -17.427], [-12.504, -12.984, -17.423], [-6.105, -4.889, -16.065], [-6.096, -8.519, -16.074], [-7.57, -3.945, -16.043], [-6.003, -10.31, -16.046], [-7.562, -9.47, -16.046], [-6.017, -3.097, -16.048], [-10.584, -13.008, -16.032], [-1.64, -0.397, -16.023], [-1.613, -2.181, -16.027], [-10.537, -11.223, -16.038], [-3.016, -6.72, -15.983], [-12.077, -12.057, -15.976], [-3.145, -1.334, -15.973], [-10.455, -7.616, -15.935], [-10.46, -5.798, -15.945], [-8.041, -12.078, -15.264], [-8.043, -1.328, -15.273], [-8.003, -6.708, -15.247], [-3.595, -4.044, -15.25], [-3.582, -9.368, -15.249], [-9.873, -3.197, -14.917], [-9.866, -10.204, -14.926], [-4.178, -6.711, -14.834], [-5.563, -5.901, -14.854], [-5.566, -7.515, -14.851], [-5.654, -0.471, -14.639], [-5.648, -12.928, -14.633], [-5.562, -11.125, -14.581], [-8.426, -9.445, -14.575], [-5.57, -2.275, -14.591], [-8.438, -3.96, -14.574], [-9.921, -8.56, -14.565], [-9.93, -4.851, -14.577], [-4.123, -1.295, -14.562], [-4.116, -12.097, -14.558], [-6.703, -9.793, -13.053], [-6.707, -3.608, -13.055], [-11.404, -12.926, -12.915], [-2.468, -0.47, -12.908], [-11.186, -8.631, -12.62], [-2.257, -4.78, -12.626], [-2.123, -2.548, -10.94], [-11.053, -10.859, -10.936], [-6.882, -11.611, -10.936], [-6.884, -1.786, -10.939], [-11.108, -6.706, -10.432], [-4.506, -11.154, -9.389], [-4.51, -2.249, -9.391], [-4.721, -6.702, -9.448], [-8.586, -6.701, -9.41], [-8.959, -2.222, -9.16], [-8.956, -11.181, -9.155], [-8.922, -8.759, -7.824], [-8.922, -4.643, -7.825], [-4.486, -8.807, -7.888], [-4.486, -4.598, -7.887], [-4.469, -0.096, -7.827], [-0.002, 0.095, -7.828], [-11.169, -8.936, -6.376], [-2.234, -4.468, -6.376], [-6.702, -8.936, -6.376], [-6.702, -4.468, -6.376], [-6.702, 0.0, -6.376], [-2.234, 0.0, -6.376], [-11.169, -11.169, -4.653], [-2.234, -6.702, -4.653], [-6.702, -11.169, -4.653], [-6.702, -6.702, -4.653], [-6.702, -2.234, -4.653], [-2.234, -2.234, -4.653], [-8.936, -11.169, -2.929], [-8.936, -6.702, -2.929], [-4.468, -11.169, -2.929], [-4.468, -6.702, -2.929], [-4.468, -2.234, -2.929], [-8.936, -2.234, -2.929], [-8.936, -8.936, -1.464], [-8.936, -4.468, -1.464], [-4.468, -8.936, -1.464], [-4.468, -4.468, -1.464], [-4.468, 0.0, -1.464], [0.0, 0.0, -1.464], [-11.169, -8.936, 0.0], [-2.234, -4.468, 0.0], [-6.702, -8.936, 0.0], [-6.702, -4.468, 0.0], [-6.702, 0.0, 0.0], [-2.234, 0.0, 0.0], [-11.169, -11.169, 1.724], [-2.234, -6.702, 1.724], [-6.702, -11.169, 1.724], [-6.702, -6.702, 1.724], [-6.702, -2.234, 1.724], [-2.234, -2.234, 1.724], [-8.936, -11.169, 3.447], [-8.936, -6.702, 3.447], [-4.468, -11.169, 3.447], [-4.468, -6.702, 3.447], [-4.468, -2.234, 3.447], [-8.936, -2.234, 3.447], [-8.936, -8.936, 4.912], [-8.936, -4.468, 4.912], [-4.468, -8.936, 4.912], [-4.468, -4.468, 4.912], [-4.468, 0.0, 4.912], [0.0, 0.0, 4.912], [-11.169, -8.936, 6.376], [-2.234, -4.468, 6.376], [-6.702, -8.936, 6.376], [-6.702, -4.468, 6.376], [-6.702, 0.0, 6.376], [-2.234, 0.0, 6.376], [-10.955, -11.186, 8.164], [-2.306, -6.696, 8.066], [-6.496, -11.121, 8.17], [-6.78, -6.756, 8.023], [-6.475, -2.191, 7.911], [-2.102, -2.218, 8.299], [-4.576, -6.77, 9.744], [-4.57, -2.553, 9.786], [-8.727, -11.334, 9.808], [-8.969, -6.449, 9.787], [-4.253, -11.303, 9.816], [-6.616, -4.685, 10.854], [-9.102, -2.201, 10.914], [-8.028, -12.755, 12.191], [-3.613, -10.06, 12.239], [-8.154, -7.466, 12.242], [-3.651, -4.841, 12.3], [-5.059, -12.757, 12.45], [-9.576, -10.083, 12.512], [-9.671, -4.847, 12.605], [-5.093, -7.491, 12.652], [-5.221, -2.013, 12.65], [-1.236, -2.159, 13.115], [-10.021, -12.754, 13.077], [-2.624, -1.13, 13.232], [-10.065, -7.447, 13.293], [-5.581, -10.002, 13.226], [-5.588, -4.945, 13.267], [-7.148, -9.233, 13.255], [-7.185, -5.649, 13.254], [-2.734, -3.015, 13.214], [-2.642, -6.572, 13.309], [-11.386, -11.717, 13.349], [-11.55, -8.361, 13.317], [-6.944, -11.072, 13.306], [-6.939, -3.874, 13.295], [-6.909, -0.157, 13.491], [-5.218, -11.059, 14.583], [-12.655, -11.94, 14.596], [-0.734, -1.177, 14.548], [-9.61, -3.017, 14.583], [-5.224, -0.278, 14.635], [-3.758, -1.194, 14.638], [-8.163, -3.908, 14.648], [-5.097, -5.703, 14.772], [-9.68, -11.827, 14.594], [-3.649, -6.565, 14.805], [-9.605, -6.555, 14.771], [-8.188, -10.966, 14.63], [-9.615, -8.342, 14.757], [-8.155, -9.211, 14.732], [-8.217, -0.297, 14.609], [-5.205, -3.871, 14.655], [-8.152, -5.679, 14.75], [-2.23, -3.891, 14.732], [-6.612, -6.592, 14.696], [-3.746, -2.977, 14.654], [-6.633, -8.327, 14.722], [-6.688, -2.942, 14.766], [-2.172, -5.627, 14.751], [-11.136, -9.24, 14.845], [-3.688, -8.346, 14.766], [-5.121, -9.25, 14.779], [-6.7, -1.215, 14.859], [-6.728, -11.94, 14.833], [-2.265, -0.278, 14.794], [-11.176, -10.951, 14.881], [-1.638, -2.971, 16.138], [-6.113, -0.288, 16.241], [-6.092, -11.008, 16.202], [-10.577, -8.335, 16.257], [-6.158, -5.682, 16.194], [-3.188, -2.07, 16.109], [-12.139, -12.796, 16.125], [-7.658, -10.17, 16.167], [-3.178, -7.49, 16.244], [-7.67, -4.739, 16.186], [-1.631, -1.195, 16.158], [-10.578, -11.926, 16.216], [-6.151, -9.224, 16.211], [-10.63, -6.53, 16.229], [-6.132, -3.871, 16.198], [-8.137, -7.438, 16.912], [-3.677, -4.769, 16.892], [-8.135, -2.092, 16.858], [-8.146, -12.82, 16.893], [-3.664, -10.108, 16.92], [-10.127, -3.843, 17.574], [-5.628, -1.172, 17.618], [-5.621, -11.886, 17.6], [-10.1, -9.229, 17.634], [-5.674, -6.548, 17.608], [-8.615, -4.743, 17.587], [-4.126, -2.086, 17.544], [-13.062, -12.81, 17.551], [-8.601, -10.161, 17.583], [-4.156, -7.464, 17.624], [-10.142, -5.648, 17.616], [-5.635, -3.004, 17.595], [-1.162, -0.315, 17.578], [-10.109, -11.052, 17.625], [-5.69, -8.344, 17.618], [-8.137, -5.66, 19.04], [-3.675, -2.985, 19.024], [-8.136, -0.31, 19.018], [-8.134, -11.036, 19.054], [-3.656, -8.348, 19.087], [-2.226, -3.868, 19.03], [-6.696, -1.199, 19.039], [-6.687, -11.914, 19.038], [-11.145, -9.233, 19.089], [-6.693, -6.553, 19.067], [-9.643, -6.574, 19.058], [-5.182, -3.916, 19.061], [-0.723, -1.217, 19.066], [-9.656, -11.949, 19.096], [-5.179, -9.254, 19.079], [-9.649, -2.942, 19.048], [-5.197, -0.272, 19.102], [-5.186, -10.987, 19.088], [-9.643, -8.305, 19.078], [-5.177, -5.641, 19.064], [-8.134, -3.863, 19.059], [-3.679, -1.177, 19.0], [-12.608, -11.903, 19.022], [-8.142, -9.234, 19.044], [-3.66, -6.553, 19.073], [-2.221, -5.662, 19.083], [-6.686, -2.981, 19.043], [-2.23, -0.293, 19.011], [-11.163, -11.019, 19.052], [-6.699, -8.347, 19.071], [-9.155, -5.648, 20.502], [-4.697, -3.005, 20.502], [-0.184, -0.303, 20.506], [-9.132, -11.037, 20.526], [-4.671, -8.357, 20.543], [-1.742, -4.735, 20.519], [-6.2, -2.084, 20.508], [-6.182, -12.826, 20.49], [-10.663, -10.159, 20.541], [-6.198, -7.455, 20.526], [-9.163, -3.84, 20.508], [-4.65, -1.212, 20.502], [-4.66, -11.91, 20.517], [-9.161, -9.228, 20.52], [-4.676, -6.549, 20.531], [-6.663, -10.127, 21.238], [-11.143, -7.446, 21.22], [-6.683, -4.761, 21.204], [-2.209, -2.084, 21.194], [-11.138, -12.817, 21.213], [-8.673, -6.534, 21.906], [-4.241, -3.87, 21.928], [-8.646, -1.176, 21.93], [-8.663, -11.924, 21.926], [-4.18, -9.231, 21.958], [-7.152, -7.45, 21.92], [-2.694, -4.714, 21.93], [-7.15, -2.121, 21.916], [-7.132, -12.816, 21.901], [-11.594, -10.15, 21.972], [-8.683, -8.339, 21.917], [-4.193, -5.669, 21.94], [-8.698, -2.977, 21.926], [-4.174, -0.331, 21.907], [-4.184, -11.04, 21.946]]}}], "notes_on_the_results": {"notes": ["the search could add or remove atoms at the chemical potentials given, as if from a reservoir, and the interface energy includes what that gained; had the two crystals been their only source, with pure elements left over or the alloy's proportions shifted, the same cells would give 2.25 J/m², or less if those elements reacted in turn", "along (001) this ordered alloy is a stack of pure planes, and the search tried only three of each face's four endings, so which parent compound's layer meets the contact, and a surplus of up to a plane, may come from that limit or from only a slight preference"]}, "run_times": ["structure search with the learned potential PET-MAD, 3 runs (260 to 309 atoms): 1,874 to 2,521 s each on 16 vCPUs (AMD EPYC).", "r²SCAN relaxation in our DFT code (309 atoms): 651 s on 60 vCPUs (AMD EPYC).", "r²SCAN single point in our DFT code (309 atoms): 647 s on 60 vCPUs (AMD EPYC)."]}